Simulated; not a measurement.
{"formula": "TiRe", "space_group": "Pm-3m", "property": "dilute substitutional solute", "of": {"solute": "Si"}, "method": {"name": "r²SCAN supercell, relaxed in a fixed cell and corrected for its strain", "program": "dft", "known_error": "In pure non-magnetic metals, plain r²SCAN missed 22 measured heats of solution by 0.13 eV on average and up to 0.5, 32 changes of volume by 0.6 Å³ and up to 3.8, with transition metals' the worst, and 18 bindings with a vacancy by 0.07 eV and up to 0.2, and all three heats at saturation were 0.3 to 0.7 eV too high; no compound was checked."}, "notes": ["One atom of Si took the place of one of Re or Ti in a supercell of 54 atoms that repeats every 9.3 Å, and the atoms were relaxed in the fixed cell. Each of two unlike sites was calculated.", "The values leave out spin–orbit coupling.", "The remaining notes are on the crystal's structure and ground state.", "A real form can lie above another if it is made at high pressure or temperature. DFT can also misrank two forms, as r²SCAN puts rutile above anatase, and hcp Co above bcc."], "structure": {"cell": {"a": 3.104}, "sites": [["Ti", "1a", 0, 0, 0], ["Re", "1b", 0.5, 0.5, 0.5]], "relaxed_in": "r²SCAN", "starting_structure": "a measured one from the Crystallography Open Database"}, "values": {"replaces": "Re", "heat_of_solution_from_its_element_eV": -1.44, "chemical_potential_of_the_replaced_atom_for_that_heat_from_its_element_eV": -0.52, "heat_of_solution_at_saturation_eV": 0.09, "change_of_volume_Å3_per_solute_atom": -0.2, "strongest_binding_with_a_neighbouring_vacancy_that_is_not_rare_at_that_chemical_potential_eV": 0.28, "that_vacancy_is_of": "Re"}, "ground_state": {"method": "r²SCAN", "program": "dft", "energy_above_hull_meV_per_atom": 49, "magnetic_order": "none"}, "notes_on_the_results": {"notes": ["Its heat of solution on Re is −1.44 eV, counted from Si (space group Fd-3m), so dissolving it gives off heat. That is for the growth of the host that favours the solute most, with a chemical potential, counted from the element at 0 K, of −0.52 eV for Re, in equilibrium with solid Ti₃Re₄ (structure by analogy) and solid Ti₅Re₄ (structure by analogy). The heat would be 0.06 eV on Ti, in the growth that favours each. At saturation the heat on Re is 0.09 eV, with chemical potentials, counted from the elements at 0 K, of −1.53 eV for Si and −0.52 eV for Re, in equilibrium with solid Ti₃Re₄ (structure by analogy), solid Ti₅Re₄ (structure by analogy) and solid Ti₅Si₃ from the Materials Project. That heat depends on how stable solid Ti₃Re₄ and solid Ti₅Re₄ really are, for which only a predicted structure was used. The higher the heat at saturation, the less dissolves.", "With the Si on Re, relaxing moves the nearest atoms: 8 Ti by 0.02 Å outwards; 6 Re by 0.02 Å inwards. The Si stays on the site, and as nearest neighbours has 8 Ti at 2.71 Å and 6 Re at 3.08 Å. By the cell's stress and the host's bulk modulus, each atom of Si would hardly change the crystal's volume, by −0.2 Å³. This state has no moments, and no run started with one on the solute.", "On Ti the Si would change the volume by −3.2 Å³, and has 8 Re at 2.65 Å and 6 Ti at 3.09 Å.", "Its binding energy with a vacancy of Re at 3.10 Å is 0.28 eV, so they attract. There the Si, which is on Re, moves 0.05 Å away from the empty site. With other neighbours it is 0.40 eV for Ti at 2.69 Å. Each is counted from the solute and the vacancy in cells of their own, with every cell corrected for its strain. A lone vacancy takes 2.20 eV on Re and 4.82 eV on Ti, in the growth for which the heat of solution is given. A kind that takes over 0.3 eV more than the cheapest is rare, and its binding doesn't count.", "No site between the atoms was calculated. Each cell was relaxed again after the Si, or a lone vacancy's neighbour, had been pushed 0.3 Å off its place, so that no symmetry could hold it. That gained no more than 0.02 eV. A lower form may still have been missed. Zero-point motion and the entropy of vibrations are left out.", "The remaining notes are on the crystal's structure and ground state.", "The crystal lies 49 meV per atom above another structure of this formula, one built by analogy with a form of TiMo, in space group Imma."]}, "run_times": {"this_property": ["Choice of a supercell: 2 s on 16 vCPUs (AMD EPYC).", "r²SCAN single point, 4 runs: from 4 s (2 atoms, 6,912 k-points) to 50 s (53 atoms, 3×3×3 k-mesh, spin-polarised) on 4 vCPUs, summing to 66 s.", "r²SCAN single point, 11 runs: from 21 s (53 atoms, 3×3×3 k-mesh, spin-polarised) to 3.8 min (53 atoms, 256 k-points) on 16 vCPUs (Intel Xeon), summing to 14 min.", "r²SCAN relaxation in a fixed cell, 17 runs (3×3×3 k-mesh): from 14 s (54 atoms, 3 steps) to 2.9 min (53 atoms, 6 steps) on 16 vCPUs (Intel Xeon), summing to 21 min.", "r²SCAN relaxation in a fixed cell (53 atoms, 3×3×3 k-mesh, 4 steps): 38 s on 4 vCPUs (Intel Xeon 6975P-C).", "Together these used 9.7 vCPU-hours.", "Its runs, timed or not, include those on the perfect crystal, but not any shared ones behind its elements' energies and its competing phases."]}}